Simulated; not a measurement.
{"formula": "CaCu2(P2O7)2", "space_group": "P-1", "property": "effective masses", "method": {"name": "r²SCAN without spin–orbit coupling or phonons, as the bare bands' conductivity masses, averaged over each edge's carriers at 300 K", "program": "The DFT code and BoltzTraP2 26.3.1"}, "notes": ["A carrier's mass is the harmonic mean over directions.", "The distance to the next band is the least at one k-point, among the states within 0.1 eV of the edge.", "A density-of-states mass gives the effective density of states at 300 K, and can lie under the conductivity mass where a band isn't parabolic.", "Values are capped at 50 mₑ. A heavier mass is only rough, and the interpolation's noise can make it far too light.", "Coordinates of k are in the reciprocal axes of the conventional cell.", "The remaining notes are on the crystal's structure and ground state.", "In our tests on oxides and fluorides of Cu or Ag that is beyond divalent, the gap in r²SCAN was typically 45 to 65% narrower than HSE06's, which may itself be too wide."], "caution": "Some of these results are doubtful; see the notes after them.", "structure": {"cell": {"a": 5.289, "b": 7.88, "c": 12.699, "alpha": 90.89, "beta": 92.59, "gamma": 89.8}, "sites": [["Ca", "2i", 0.2129, 0.1788, 0.2283], ["Cu", "2i", 0.2297, 0.1443, 0.8787], ["Cu", "2i", 0.2628, 0.6401, 0.6228], ["P", "2i", 0.1889, 0.3019, 0.512], ["P", "2i", 0.2349, 0.5322, 0.8346], ["P", "2i", 0.2655, 0.0289, 0.6678], ["P", "2i", 0.3185, 0.8098, 0.9861], ["O", "2i", 0.0349, 0.442, 0.1988], ["O", "2i", 0.0896, 0.1233, 0.7434], ["O", "2i", 0.1005, 0.6613, 0.4942], ["O", "2i", 0.1391, 0.8514, 0.6574], ["O", "2i", 0.2022, 0.9073, 0.8892], ["O", "2i", 0.1944, 0.842, 0.0862], ["O", "2i", 0.2161, 0.1115, 0.5559], ["O", "2i", 0.2857, 0.6162, 0.9498], ["O", "2i", 0.314, 0.3014, 0.4091], ["O", "2i", 0.3102, 0.4105, 0.6021], ["O", "2i", 0.3424, 0.3537, 0.8463], ["O", "2i", 0.3885, 0.1624, 0.0122], ["O", "2i", 0.4141, 0.627, 0.7611], ["O", "2i", 0.463, 0.975, 0.2994]], "relaxed_in": "r²SCAN", "starting_structure": "a calculated one from the Materials Project"}, "values": {"electron_mass_mₑ": 10, "electron_masses_by_direction_mₑ": {"at 2° from b": 4.1, "at 4° from [101]": 21, "at 23° from a": "over 50"}, "electron_density_of_states_mass_mₑ": 12, "effective_density_of_conduction_states_at_300_K_per_cm3": 1.1e+21, "conduction_bottom_at": "zone-boundary point k = (0.5, 0, 0)", "distance_to_the_next_conduction_band_eV": 0.0, "hole_mass_mₑ": 8.8, "hole_masses_by_direction_mₑ": {"at 3° from a": 3.7, "at 3° from b": 16, "normal to the ab plane": "over 50"}, "hole_density_of_states_mass_mₑ": 6.4, "effective_density_of_valence_states_at_300_K_per_cm3": 4.1e+20, "valence_top_at": "zone-boundary point k = (0.5, 0.5, 0)", "distance_to_the_next_valence_band_eV": 0.03}, "ground_state": {"method": "r²SCAN", "program": "dft", "energy_above_hull_meV_per_atom": 84, "magnetic_order": "none"}, "notes_on_the_results": {"notes": ["Electrons, whose edge lies at the zone-boundary point k = (0.5, 0, 0): 4.07 mₑ at 2° from b, 20.9 at 4° from [101] and 250 at 23° from a, with a harmonic mean of 10.1. Their density-of-states mass, with all bands and valleys, is 12.1 mₑ. At the edge's own wavevector, the next band lies 0.06 eV higher. Among the states within 0.1 eV of the edge, that vertical distance falls to zero.", "Holes, whose edge lies at the zone-boundary point k = (0.5, 0.5, 0): 3.67 mₑ at 3° from a, 15.6 at 3° from b and over 300 normal to the ab plane, with a harmonic mean of 8.82. Their density-of-states mass, with all bands and valleys, is 6.39 mₑ. At the edge's own wavevector, the next band lies 0.11 eV lower. Among the states within 0.1 eV of the edge, that vertical distance falls to about 0.03 eV.", "HSE06 puts the valence top at zone-boundary point k = (0, 0.5, −0.5), so the holes' masses may differ from these.", "The gap of these bands, 0.87 eV, is well under HSE06's with spin–orbit coupling, 2.16, but HSE06 can overstate the gaps of such compounds, so either may be the nearer."], "on_the_method": {"known_error": "We have no test on bands as narrow as its electrons' and holes', whose masses depend strongly on the functional, and whose real carriers often hop as small polarons."}}, "run_times": {"this_property": ["r²SCAN single point with band energies, 5 runs (42 atoms, 40 k-points): from 18 s (bands at 1 k-point) to 89 s (bands at 320 k-points) on 16 vCPUs (AMD EPYC), summing to 4.6 min.", "BoltzTraP2, band interpolation and Boltzmann transport (42 atoms, 12 bands, 313 irreducible k-points): 4 s on 4 vCPUs (Intel Xeon).", "Together these used 74 vCPU-minutes."]}}